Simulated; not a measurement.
{"formula": "Ba2YMoO6", "space_group": "P-1", "property": "surface energy and band edges", "of": {"face": "(0 0 1)", "terminations": ["YMoO4, with O at 2.02 Å beneath it as cut", "O, with 2 Ba at 0.10 Å beneath it as cut"]}, "method": {"name": "r²SCAN+U (U = 2.7 eV on Mo) on a slab, with HSE06 for the band edges that are marked so", "program": "dft", "known_error": "Magnets with a gap are untested, and on ten faces of other crystals ionisation energies were on average 0.8 eV too low in r²SCAN and 0.4 eV off in HSE06, and up to 1.7 and 1.1 too low. No slab in those tests had a U."}, "notes": ["Those differ slightly, which adds to the error of any difference between the runs, and can by itself fail a check.", "The slab was started in the crystal's magnetic order, and no other was tried at the face.", "The moments are sizes, for each element's outermost atoms, however deep those lie. Each is within a sphere whose radius is about 0.4 of its atom's shortest bond, so a change in that bond at the face changes the value by that alone.", "The cut breaks 22.8 Ba–O (2.84 to 3.14 Å), 2.9 Mo–O (2.02 Å) and 2.9 Y–O (2.23 Å) bonds per nm², for the two new faces together.", "The slab's two sides differ, so its energy and stress are their means, and any pair of numbers is in the order of the terminations.", "The slab is bare and stoichiometric. A learned potential (PET-OMat) chose its cut and starting positions, from which r²SCAN+U relaxed it, with its middle held. A reconstruction may have been missed.", "The remaining notes are on the crystal's structure and ground state.", "The crystal's structure is within 0.1 Å of space group C2/m.", "The gap in r²SCAN+U may be too narrow, but a U on Mo or W can also open a gap in a crystal that is really a metal.", "r²SCAN+U can choose the wrong magnetic order, or give one to a crystal that really has none.", "A U can give moments to a compound with one d electron that really has none, as it does the metal SrVO₃, and VO₂, whose ions really pair.", "With a U, an order of the d orbitals can distort a crystal far more than it really does."], "caution": "Some of these results are doubtful; see the notes after them.", "values": {"mean_surface_energy_J_per_m2": 1.01, "ionisation_energy_eV": [4.02, 2.43], "electron_affinity_eV": [3.11, 1.52], "ionisation_energy_hse06_eV": [4.11, 2.47], "electron_affinity_hse06_eV": [2.88, 1.24], "mean_tensile_surface_stress_averaged_over_directions_N_per_m": 0.6, "outer_atoms_move_out_from_slab_middle_A": [{"O": {"least": -0.24, "greatest": 0.12}, "Mo": -0.19, "Y": -0.01}, {"O": -0.04}], "moment_within_spheres_of_topmost_atoms_μB": [{"Mo": 0.49}, {"Mo": 0.51}], "their_moment_within_spheres_in_the_crystal_μB": [{"Mo": 0.52}, {"Mo": 0.52}]}, "structure": {"cell": {"a": 5.915, "b": 5.927, "c": 5.932, "alpha": 119.29, "beta": 119.25, "gamma": 91.13}, "sites": [["Ba", "2i", 0.249, 0.7485, 0.4977], ["Y", "1a", 0, 0, 0], ["Mo", "1e", 0.5, 0.5, 0], ["O", "2i", 0.2407, 0.7157, 0.9993], ["O", "2i", 0.2648, 0.2647, 0.5247], ["O", "2i", 0.2897, 0.2469, 0.9955]], "relaxed_in": "r²SCAN+U (U = 2.7 eV on Mo)", "starting_structure": "a calculated one from the Materials Cloud three-dimensional crystals database, as copied in the data set Massive Atomic Diversity", "slab": {"atoms": 200, "thickness_A": 21.2, "surface_cell": {"a": 11.83, "b": 13.14, "gamma": 64.4}}}, "ground_state": {"method": "r²SCAN+U", "program": "dft", "energy_above_hull_meV_per_atom": 0, "magnetic_order": "antiferromagnetic"}, "notes_on_the_results": {"notes": ["In HSE06 the crystal and the slab may have their open shells in different states, so its band edges are less sure.", "In the slab's middle, the orbitals that have a U started from the crystal's own filling. Near its faces they went on from a thinner slab's, which had started from that too. The free atoms were slightly shaken. Some or all of the outer Mo ions ended in another filling than the crystal's. The outer ions' other fillings weren't searched, and one may lie lower.", "The remaining notes are on the crystal's structure and ground state.", "The crystal's relaxation began in space group Fm-3m with 10 atoms in the primitive cell, and didn't keep that symmetry.", "Against the structure on which the magnetic orders were first compared, the lowest one's relaxation strains the crystal by up to 1.5% and shifts atoms by up to 0.20 Å."]}, "run_times": {"this_property": ["The learned potential PET-OMat, first guess at the structure, which DFT may not use (40 atoms): 16 s on 4 vCPUs (AMD EPYC).", "The learned potential PET-OMat, screening and relaxations of candidate slabs, 5 runs: from 8 s (at most 96 atoms) to 13 min (at most 200 atoms, 11 faces) on 16 vCPUs (AMD EPYC), summing to 21 min.", "r²SCAN+U single point, 8 runs (spin-polarised, cell with vacuum): from 9.4 min (200 atoms, 9 k-points) to 63 min (120 atoms, 60 k-points) on 32 vCPUs, summing to 2.5 h.", "r²SCAN+U single point, 8 runs (spin-polarised): from 42 s (40 atoms, 60 k-points) to 6.3 min (120 atoms, 9 k-points, cell with vacuum) on 16 vCPUs (AMD EPYC), summing to 25 min.", "r²SCAN+U relaxation in a fixed cell, 6 runs (spin-polarised): from 3.7 min (40 atoms, 72 k-points, 6 steps) to 21 min (80 atoms, 12 k-points, cell with vacuum, 14 steps) on 16 vCPUs (AMD EPYC), summing to 58 min.", "r²SCAN+U relaxation in a fixed cell, 4 runs (spin-polarised, cell with vacuum): from 8.9 min (200 atoms, 4 k-points, 7 steps) to 23 min (80 atoms, 28 k-points, 9 steps) on 32 vCPUs (AMD EPYC), summing to 57 min.", "r²SCAN+U single point with band energies, 2 runs (200 atoms, bands at 14 k-points, spin-polarised, cell with vacuum): 15 min (9 k-points) and 19 min (10 k-points) on 32 vCPUs (AMD EPYC).", "r²SCAN+U single point with band energies, 2 runs (40 atoms, bands at 1 k-point, spin-polarised): 17 s (12 k-points) and 42 s (40 k-points) on 16 vCPUs (AMD EPYC).", "HSE06 single point with band energies (40 atoms, 12 k-points, bands at 3 k-points, spin-polarised): 2.0 min on 32 vCPUs (AMD EPYC).", "PBEsol+U single point, 2 runs (40 atoms, 6 k-points, spin-polarised): 23 s each on 4 vCPUs (AMD EPYC).", "PBEsol+U search for the lowest filling of the orbitals (40 atoms, 6 k-points, spin-polarised, light settings): 8.2 min on 4 vCPUs (AMD EPYC).", "HSE06 single point with band energies (40 atoms, 12 k-points, bands at 3 k-points, spin-polarised): 11 min on 32 vCPUs (AMD EPYC).", "HSE06 single point (120 atoms, 4 k-points, spin-polarised, cell with vacuum): 11 h on 32 vCPUs (Intel Xeon).", "r²SCAN+U relaxation in a fixed cell (80 atoms, 12 k-points, spin-polarised, cell with vacuum, 13 steps): 2.8 h on 16 vCPUs (AMD EPYC).", "HSE06 single point, with its SCF unconverged, 2 runs (120 atoms, 3 k-points, spin-polarised, cell with vacuum): 67 min to 2.9 h each on 32 vCPUs (Intel Xeon).", "Together these used 677 vCPU-hours.", "These runs were for 5 cuts of its faces together."]}}